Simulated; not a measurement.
{"formula": "La4Bi2O9", "space_group": "P1", "property": "point defect", "of": {"defect": "O vacancy", "site": ["O", "1a", 0.1668, 0.598, 0.5796]}, "method": {"name": "DD-RSH-CAM supercell at one k-point, with the atoms held where r²SCAN left them after a search in PBEsol, and corrected for its size", "program": "VASP 6.6.1, with our DFT code for the band gap and the permittivities, and pydefect 0.10.1 for the correction", "known_error": "Seven anion vacancies' levels were 0.2 eV from measured ones on average."}, "notes": ["VASP then ran DD-RSH-CAM on seven of the defect's structures and on the perfect cell, with the atoms held. Those are the states that were stable in r²SCAN or might become so, and the hybrid hasn't tested any other charge. The valence-band top is the perfect cell's highest level, moved by r²SCAN's step from its k-point to the true top, and the gap of 4.6 eV is DD-RSH-CAM's by our DFT code. These values leave out spin–orbit coupling, which narrows the ground state's gap by 0.13 eV. DD-RSH-CAM's share of exact exchange falls from 100% at short range to 24% at long range, which is the inverse of the crystal's electronic permittivity, and is half way between at 0.4 Å.", "Only the nearest neighbours are listed, so longer bonds may be left out.", "In our tests on nine oxides of Zn, Cd or main-group metals, DD-RSH-CAM's gap was always wider than the measured one, by 0.7 eV on average. So this gap may be too wide, and levels may lie nearer one edge or both than is given.", "The remaining notes are on the crystal's structure and ground state.", "With spin–orbit coupling a gap in r²SCAN is usually too narrow, so it needn't be nearer the real one than the gap without."], "caution": "Some of these results are doubtful; see the notes after them.", "structure": {"cell": {"a": 5.815, "b": 5.842, "c": 9.325, "alpha": 108.78, "beta": 93.94, "gamma": 92.45}, "sites": [["La", "1a", 0, 0, 0], ["La", "1a", 0.0092, 0.3597, 0.723], ["La", "1a", 0.0465, 0.6783, 0.3611], ["La", "1a", 0.5638, 0.4941, 0.0176], ["Bi", "1a", 0.4609, 0.8434, 0.7441], ["Bi", "1a", 0.6219, 0.0811, 0.3179], ["O", "1a", 0.1668, 0.598, 0.5796], ["O", "1a", 0.2702, 0.1703, 0.8591], ["O", "1a", 0.2928, 0.7077, 0.9003], ["O", "1a", 0.3832, 0.7468, 0.2599], ["O", "1a", 0.7608, 0.6578, 0.844], ["O", "1a", 0.7666, 0.1747, 0.8648], ["O", "1a", 0.8241, 0.8332, 0.1748], ["O", "1a", 0.837, 0.3302, 0.2028], ["O", "1a", 0.8519, 0.0498, 0.4926]], "relaxed_in": "r²SCAN", "starting_structure": "a calculated one from the Materials Project"}, "values": {"host_band_gap_eV": 4.58, "stable_charges": null, "transition_levels": null}, "ground_state": {"method": "r²SCAN", "program": "our DFT code", "energy_above_hull_meV_per_atom": 96, "magnetic_order": "none"}, "notes_on_the_results": {"notes": ["Charges from +2 to −4 were calculated, in a supercell of 60 atoms whose images lie 10.6 Å apart. There, at one mean-value k-point, away from Γ, VASP relaxed 19 defect structures with PBEsol, and then, with r²SCAN, the best at each charge that the defect held. A relaxation stops, often at its first step in the second functional, once it is predicted to gain under 4 meV more in the first or 8 meV in the second, and that gain is counted. One that runs out of steps may have up to 50 meV left. The size correction (after Kumagai and Oba) uses a static permittivity of 11 to 25 by axis. Of three sites it is on the one that is lowest at a charge of +2, by 0.64 and 0.93 eV in PBEsol. Its other charges were started only there, and on another site its levels may differ. Of the nine sites that O has, only three were calculated.", "The study in r²SCAN has these doubts. The closed shell at a charge of 0 came out unstable beside a stable open one, from whose structure it wasn't started. So a lower form or spin of it may have been missed, and its energy and levels aren't settled. A charge more negative than −2 would be unusual for this defect, and isn't counted. Whether a charge more negative than −2 is stable isn't known, since that turns on an energy that this method can't give. The hybrid ran only on its structures, so a level beside a charge of 0 and −3 isn't settled here either.", "As the Fermi level rises through the gap, the defect's charge seems to go from +2 to −3. (+2/−3) isn't settled, and came out 3.35 eV above the valence-band top and 1.23 eV below the conduction-band bottom. It takes more than one electron at once (negative U), and there the charge +1 lies 0.05 eV higher, 0 lies 0.15 eV higher, −1 lies 0.08 eV higher and −2 lies 0.06 eV higher.", "Counting from the valence-band top, the study from r²SCAN's energies, in HSE06's gap of 3.6 eV, has (+2/+1) at 2.55 eV; (+1/−2) at 2.61 eV; (−2/−3) at 2.64 eV. That puts (+2/+1) 1.06 eV, (+1/−2) 0.99 eV and (−2/−3) 0.96 eV below HSE06's conduction-band bottom. Not all of that study's levels are settled.", "At a charge of +2, its 2 nearest La (at first 2.30 to 2.41 Å away) move about 0.25 Å outwards, and its nearest Bi (at first 2.31 Å away) moves about 0.2 Å outwards. At a charge of −3, with one unpaired electron and 68% of the atoms' spin on one Bi, one Bi atom nearby moves 2.2 Å, and then has 1 Bi at 3.12 Å, 2 O at 3.33 to 3.56 Å and 4 La at 3.39 to 4.05 Å.", "At a charge of +2, DD-RSH-CAM leaves a force of 0.8 eV/Å, net of any in the perfect cell, on an atom, so that state might gain up to some tenths of an eV by relaxing.", "Much of the conduction-band bottom lies on La, whose 4f levels r²SCAN misplaces, so the defect's levels are less sure than usual. At a charge of −3 the defect has more electrons than its kind usually holds. The extra electrons may be trapped on the host's atoms beside it, and no run shows whether they would be lower if trapped far away.", "The remaining notes are on the crystal's structure and ground state.", "The crystal's relaxation moved far from the starting structure.", "Without spin–orbit coupling, a wide gap in r²SCAN of an oxide of Bi is typically within about 10% of the measured edge of absorption."]}, "run_times": {"this_property": ["Our DFT code, r²SCAN DFPT permittivity and Born charges with their ground state (15 atoms, 36 k-points, further k-points of its own for the field's response): 22 s on 16 vCPUs (AMD EPYC).", "Our DFT code, RPA@r²SCAN dielectric matrix at one q-point with its ground state (15 atoms, 2 k-points, 1,245 empty bands, 150 eV screening cutoff): 15 s on 16 vCPUs (AMD EPYC).", "Our DFT code, DD-RSH-CAM single point (15 atoms, 36 k-points): 3.2 min on 16 vCPUs (Intel Xeon 6975P-C).", "Our DFT code, DD-RSH-CAM's screened stand-in single point with band energies (15 atoms, 36 k-points, bands at 3 k-points): 4.9 min on 16 vCPUs (AMD EPYC).", "Our DFT code, r²SCAN single point (15 atoms, 36 k-points): 20 s on 4 vCPUs (Intel Xeon 6975P-C).", "Our DFT code, HSE06 single point with band energies (15 atoms, 36 k-points, bands at 3 k-points): 2.9 min on 16 vCPUs (AMD EPYC).", "Our DFT code, r²SCAN single point with band energies (15 atoms, 75 k-points, bands at 4 k-points): 68 s on 4 vCPUs (Intel Xeon Platinum 8124M).", "Our DFT code, r²SCAN DFPT Γ-point phonons, permittivity and Born charges with their ground state (15 atoms, 36 k-points, further k-points of its own for the field's response): 65 s on 16 vCPUs (AMD EPYC).", "pydefect, finite-size charge corrections, 28 runs: 2 to 4 s each on 4 vCPUs, summing to 81 s.", "Its runs, timed or not, include those on the perfect crystal, and the semilocal search for the defect's structures."]}}